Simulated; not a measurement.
{"formula": "LiScCr2O8", "space_group": "I-4m2", "property": "band gap", "method": {"name": "HSE06, without phonons or spin–orbit coupling, but for the values that name the coupling", "program": "dft", "known_error": "We have no test on chromates, and in our tests on 35 oxides of other early transition metals with wide gaps, HSE06 lay 1.0 eV above the measured edge of absorption on average."}, "notes": ["The chromate ion also absorbs light below this gap, by an excitation within the ion, so the gap is no edge of absorption."], "values": {"band_gap_eV": 3.13, "gap_type": "direct", "valence_top_at": "Γ", "conduction_bottom_at": "Γ", "least_direct_gap_eV": 3.13, "band_gap_with_spin_orbit_eV": 3.13}, "structure": {"cell": {"a": 6.799, "c": 5.966}, "sites": [["Li", "2a", 0, 0, 0], ["Sc", "2c", 0, 0.5, 0.25], ["Cr", "2b", 0, 0, 0.5], ["Cr", "2d", 0, 0.5, 0.75], ["O", "8i", 0.1949, 0, 0.6605], ["O", "8i", 0.3129, 0, 0.0764]], "relaxed_in": "r²SCAN", "starting_structure": "a calculated one from the Alexandria database"}, "ground_state": {"method": "r²SCAN", "program": "dft", "energy_above_hull_meV_per_atom": 10, "band_gap_eV": 2.09, "magnetic_order": "none"}, "notes_on_the_results": {"notes": ["Spin–orbit coupling doesn't change the gap in r²SCAN on this structure, and so is taken not to change HSE06's."]}, "run_times": {"this_property": ["HSE06 single point (12 atoms, 4×4×4 k-mesh): 10 s on 16 vCPUs (Intel Xeon).", "r²SCAN+SOC single point with band energies (12 atoms, 4×4×4 k-mesh, with a search for the band edges over many further k-points): 16 s on 16 vCPUs (AMD EPYC).", "Together these used 6.9 vCPU-minutes.", "Of these, the runs added for a study of the band edges with spin–orbit coupling (methods run: r²SCAN+SOC) used 4.3 vCPU-minutes.", "A calculation may also rest on runs that weren't added for it."]}}